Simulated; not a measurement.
{"formula": "Tl2SrMgCl6", "space_group": "R-3", "property": "spin–orbit splittings at the band edges", "method": {"name": "r²SCAN with spin–orbit coupling", "program": "dft", "known_error": "In our tests on 11 semiconductors with no atom heavier than tellurium, r²SCAN's split-off energies were typically 5% under the measured ones (in Carrier and Wei, arXiv:cond-mat/0403409), while its gaps are usually too narrow, and its spin splittings have had only one test against measurement (Sakano et al., arXiv:1205.3005)."}, "notes": ["The bands, and so the gap, were made self-consistent with spin–orbit coupling, with no atom moved.", "The crystal has an inversion, which with time reversal keeps every level twofold, so no band's spins are split.", "Coordinates of k are in the reciprocal axes of the conventional cell.", "The remaining notes are on the crystal's structure and ground state.", "Without spin–orbit coupling, the gap in r²SCAN+rVV10 of a halide of Tl or Pb is typically about 10% too narrow.", "With spin–orbit coupling a gap in r²SCAN+rVV10 is usually too narrow, so it needn't be nearer the real one than the gap without."], "values": {"r²SCAN_gap_without_the_coupling_eV": 4.7, "r²SCAN_gap_with_the_coupling_eV": 4.36, "valence_top_at": "near k = (0.01, 0, 1.31)", "conduction_bottom_at": "zone-boundary point k = (0, 0, 1.5)", "valence_spin_splitting_meV": 0, "valence_spin_splitting_coefficient_α_eV_Å": 0, "conduction_spin_splitting_meV": 0, "conduction_spin_splitting_coefficient_α_eV_Å": 0}, "structure": {"cell": {"a": 7.505, "c": 17.266}, "sites": [["Tl", "6c", 0, 0, 0.2644], ["Sr", "3a", 0, 0, 0], ["Mg", "3b", 0, 0, 0.5], ["Cl", "18f", 0.032, 0.4393, 0.2493]], "relaxed_in": "r²SCAN+rVV10", "starting_structure": "a calculated one from the Alexandria database"}, "ground_state": {"method": "r²SCAN+rVV10", "program": "dft", "energy_above_hull_meV_per_atom": 42, "magnetic_order": "none"}, "notes_on_the_results": {"notes": ["Without the coupling, neither edge is a threefold level that lies clear of the other bands, so no split-off energy is given."]}, "run_times": {"this_property": ["r²SCAN single point, 2 runs (10 atoms): 7 s (5×5×5 k-mesh) and 10 s (50 k-points) on 4 vCPUs (Intel Xeon).", "r²SCAN single point with band energies, 3 runs (10 atoms, 50 k-points): from 7 s (bands at 15 k-points) to 10 s (bands at 41 k-points) on 4 vCPUs (Intel Xeon), summing to 25 s.", "r²SCAN+SOC single point with band energies (10 atoms, 50 k-points, with a search for the band edges over many further k-points): 11 s on 16 vCPUs (Intel Xeon).", "Together these used 5.7 vCPU-minutes."]}}